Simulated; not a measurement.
{"formula": "CuAu8Zn2", "space_group": "C2/m", "property": "electric field gradients and quadrupole couplings", "method": {"name": "r²SCAN", "program": "dft", "known_error": "These runs use's own PAW data, which differ from the ground state's."}, "notes": ["The gradients are for atoms at rest. Vzz is the tensor's principal value of largest size. A coupling is the size of eQVzz/h, for the isotope's tabulated quadrupole moment Q (Stone, IAEA, INDC(NDS)-0833, 2021). A site's number counts its element's sites in the structure's order.", "Spin–orbit coupling is left out, which can move the gradients at and beside Au. In our tests it moved some heavy elements' by next to nothing, and Bi's in Bi₂Se₃ by over half."], "caution": "Some of these results are doubtful; see the notes after them.", "structure": {"cell": {"a": 14.237, "b": 4.14, "c": 6.477, "beta": 109.08}, "sites": [["Cu", "2a", 0, 0, 0], ["Au", "4i", 0.1005, 0, 0.4517], ["Au", "4i", 0.1763, 0, 0.9231], ["Au", "4i", 0.3538, 0, 0.7966], ["Au", "4i", 0.4577, 0, 0.266], ["Zn", "4i", 0.2808, 0, 0.3517]], "relaxed_in": "r²SCAN", "starting_structure": "a calculated one from the Alexandria database"}, "values": {"sites": {"Cu": {"Vzz_1e21_V_per_m2": -0.82, "asymmetry": 0.34, "isotope": "63Cu", "quadrupole_coupling_size_MHz": 4.39, "highest_NQR_line_MHz": 2.24}, "Au1": {"Vzz_1e21_V_per_m2": 8.31, "asymmetry": 0.19, "Vzz_axis": "at 56° to its shortest bond (to Zn)", "isotope": "197Au", "quadrupole_coupling_size_MHz": 110, "highest_NQR_line_MHz": 55.3}, "Au2": {"Vzz_1e21_V_per_m2": 3.03, "asymmetry": 0.51, "Vzz_axis": "towards a neighbouring Au", "isotope": "197Au", "quadrupole_coupling_size_MHz": 40.1, "highest_NQR_line_MHz": 20.9}, "Au3": {"Vzz_1e21_V_per_m2": 10.2, "asymmetry": 0.81, "Vzz_axis": "at 43° to its shortest bond (to Zn)", "isotope": "197Au", "quadrupole_coupling_size_MHz": 135, "highest_NQR_line_MHz": 74.4}, "Au4": {"Vzz_1e21_V_per_m2": 4.56, "asymmetry": 0.38, "Vzz_axis": "at 31° to its shortest bond (to Zn)", "isotope": "197Au", "quadrupole_coupling_size_MHz": 60.3, "highest_NQR_line_MHz": 30.9}, "Zn": {"Vzz_1e21_V_per_m2": -1.91, "asymmetry": 0.54, "isotope": "67Zn", "quadrupole_coupling_size_MHz": 5.62, "highest_NQR_line_MHz": 1.6}}}, "ground_state": {"method": "r²SCAN", "program": "dft", "energy_above_hull_meV_per_atom": 21, "magnetic_order": "none"}, "notes_on_the_results": {"notes": ["At Au2, a coarser mesh of k-points changes the gradient by 11%.", "At Au4, a coarser mesh of k-points changes the gradient by 6%.", "By Löwdin's projections in the DFT code, Au1's d orbitals hold 9.78 electrons, and dxy + dx²−y² − (dxz + dyz)/2 − dz² is −0.01, with z along the axis of Vzz; Au3's d orbitals hold 9.78 electrons, and dxy + dx²−y² − (dxz + dyz)/2 − dz² is −0.01, with z along the axis of Vzz; Au4's d orbitals hold 9.78 electrons, and dxy + dx²−y² − (dxz + dyz)/2 − dz² is −0.01, with z along the axis of Vzz. These counts move charge from anions to cations, so they compare only between sites with like neighbours, and to about 0.03 electron. A positive imbalance makes Vzz more positive, but uneven p orbitals, which aren't counted, often outweigh it.", "The gradient at Au1, Au2, Au3 and Au4 is less sure than the known error says. Those of linear gold(I) were 11 to 38% too small, and those of square-planar gold(III) up to 1.9 mm/s off, most of all where the measured one is near zero.", "At Cu and Zn, a coarser mesh of k-points may change the gradient by up to a quarter, or by 0.04 × 10²¹ V/m² where it is small.", "Where the asymmetry is near 1, Vzz's sign and axis say little."]}, "run_times": {"this_property": ["r²SCAN single point with electric field gradients (11 atoms, 1,125 k-points): 33 s on 16 vCPUs (Intel Xeon).", "r²SCAN single point with electric field gradients on a coarser k-mesh as a check (11 atoms, 512 k-points): 53 s on 4 vCPUs (Intel Xeon).", "r²SCAN single point (11 atoms, 512 k-points): 36 s on 16 vCPUs (AMD EPYC).", "Together these used 22 vCPU-minutes."]}}